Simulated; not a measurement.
{"formula": "GeNTe", "space_group": "C2/m", "property": "band gap under pressure", "method": {"name": "r²SCAN+rVV10, from cells of slightly less and more volume with the shape and atoms relaxed, at 0 K", "program": "dft", "known_error": "In our tests of r²SCAN on nine mostly stiff crystals without moments, the gap's dE/d ln V was on average 1.0 eV from the measured one and its dE/dP 7 meV per GPa, though a soft crystal's error per GPa can be many times that."}, "notes": ["Its molecules, chains or layers are only weakly bound to one another, so the modulus, and any slope per GPa, is rough.", "The slopes leave out spin–orbit coupling, which can change them."], "caution": "Some of these results are doubtful; see the notes after them.", "structure": {"cell": {"a": 5.959, "b": 5.957, "c": 9.375, "beta": 102.46}, "sites": [["Ge", "4i", 0.2071, 0, 0.3731], ["N", "4i", 0.0927, 0, 0.0229], ["Te", "4i", 0.3069, 0, 0.6674]], "relaxed_in": "r²SCAN+rVV10", "starting_structure": "a calculated one from the Alexandria database"}, "values": {"gap_slope_with_pressure_meV_per_GPa": null, "gap_slope_with_log_volume_eV": null, "least_direct_gap_slope_with_log_volume_eV": null, "hydrostatic_bulk_modulus_GPa": 11.7}, "ground_state": {"method": "r²SCAN+rVV10", "program": "dft", "energy_above_hull_meV_per_atom": 170, "band_gap_eV": 0.44, "band_gap_with_spin_orbit_eV": 0.4, "magnetic_order": "none"}, "notes_on_the_results": {"notes": ["With 2% less and more volume (steps of 0.02 in ln V), and the shape and atoms relaxed, the pressure changes by +0.26 and −0.21 GPa, which is a bulk modulus of 11.7 GPa. Each 1% of volume changes a by 0.12%, b by 0.13% and c by 0.71%, and the angles too.", "The r²SCAN+rVV10 gap changes by −26 meV when squeezed and by +38 meV when stretched. Those make no single slope. The squeezed side alone gives a dE/d ln V of 1.29 eV and the stretched side 1.88, and neither counts as a result.", "The least direct gap changes by −22 meV when squeezed and by +34 meV when stretched. Those make no single slope. The squeezed side alone gives a dE/d ln V of 1.11 eV and the stretched side 1.69, and neither counts as a result.", "The remaining notes are on the crystal's structure and ground state.", "In r²SCAN+rVV10, a gap as narrow as this crystal's is often half the real one, or less."]}, "run_times": {"this_property": ["r²SCAN+rVV10 relaxation in a fixed cell, 7 runs (6 atoms, 243 k-points): from 7 s (1 step) to 14 s (7 steps) on 16 vCPUs (AMD EPYC), summing to 72 s.", "r²SCAN+rVV10 single point with band energies, 3 runs (6 atoms, bands at 54 k-points): from 9 s (147 k-points) to 10 s (144 k-points) on 4 vCPUs (AMD EPYC), summing to 29 s.", "Together these used 21 vCPU-minutes."]}}